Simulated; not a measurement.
{"formula": "Pd2CuAl3", "space_group": "P4/mmm", "property": "optical response and colour of a metal", "method": {"name": "r²SCAN", "program": "dft", "known_error": "In our tests on 21 metals, its reflectance near 633 nm missed the measured one by 4 percentage points in the median, but by 19 to 28 in copper, TiN and AuAl₂, and in an earlier test by 38 in VN."}, "notes": ["The spectrum is that of independent particles, without local fields or spin–orbit coupling. The free electrons' damping isn't calculated, but taken as 0.1 eV. The transitions between bands are smeared by 0.1 eV, and their lifetimes, which would smooth peaks and dips, are left out.", "A reflectance is a flat surface's at normal incidence, and the colour is that of its mirror reflection in daylight. They and ε are means over polarisations. The film is free-standing and has that mean ε, and the sunlight is AM1.5G. The sphere is far smaller than the wavelength, and a value for a range is a mean over photon energy. The dip is the lowest clear local minimum from 390 to 750 nm, and its place is only rough.", "The lowest plasmon is taken as the first energy at which ε₁ rises through zero with an ε₂ under 2, or under 5 if that zero is sharp. The strongest peak of energy loss can lie far higher. Over 8 eV ε₁ often grazes zero, so the plasmon can be many eV wide, and another zero could have counted. Its energy hasn't been tested against measurement."], "caution": "The crystal's structure or ground state is in some doubt; see the notes after the results.", "structure": {"cell": {"a": 3.036, "c": 8.972}, "sites": [["Pd", "2g", 0, 0, 0.3279], ["Cu", "1a", 0, 0, 0], ["Al", "1d", 0.5, 0.5, 0.5], ["Al", "2h", 0.5, 0.5, 0.1612]], "relaxed_in": "r²SCAN", "starting_structure": "a calculated one from the Alexandria database"}, "values": {"unscreened_plasma_energy_of_free_electrons_eV": 7.01, "least_unscreened_plasma_energy_over_polarisations_eV": 6.09, "polarisation_of_plasmon_and_onset": "across c", "lowest_plasmon_eV": 17.8, "interband_onset_eV": null, "reflectance_percent": {"450 nm": 52, "550 nm": 49, "633 nm": 49, "650 nm": 54}, "permittivity_at_633_nm": {"ε1": -3.4, "ε2": 9.9}, "dip_in_reflectance": {"wavelength_nm": 600, "reflectance_percent": 46}, "interband_ε2": {"0.5 eV": 40, "0.75 eV": 32, "1 eV": 19, "1.25 eV": 15, "1.5 eV": 11, "2 eV": 9.6, "3 eV": 12, "5 eV": 5.6}, "plasmonic_quality_−ε1/ε2_at_633_nm": 0.35, "colour_CIELAB": {"L*": 76, "a*": -1, "b*": -3, "C*": 3}, "sunlight_absorbed_by_an_opaque_piece_percent": 32, "daylight_through_a_10_nm_film_percent": 32, "width_of_hyperbolic_range_eV": 0.0, "absorption_of_a_small_sphere_in_water_um2_per_um3": {"400 to 700 nm": 20, "700 to 1350 nm": 5.0}, "mean_interband_ε2_from_800_to_2500_nm": 22}, "ground_state": {"method": "r²SCAN", "program": "dft", "energy_above_hull_meV_per_atom": 25, "magnetic_order": "none"}, "notes_on_the_results": {"notes": ["The free electrons' plasma energy is 7.01 eV (7.4 across c and 6.1 along c). The plasmon is given for light polarised across c, where the crystal conducts best. That polarisation's ε₁ first rises through zero at 5.23 eV, but with an ε₂ of 5.4 that is too damped to count as a plasmon. The lowest zero that is sharp, or has little loss, is the plasmon at 17.80 eV.", "Up to 8 eV, the mean ε₂ of the transitions between bands has a local peak of 15 at 2.4 eV. For light polarised across c, the ε₂ of the transitions between bands is already over 1 at 0.3 eV, the lowest energy that is looked at, so no onset is given. A clear window, in which it stays under 1 just above the plasmon, is looked for only where the plasmon lies under 5 eV.", "At 633 nm, by axis, ε is −4.9 + 11i across c and −0.51 + 7.3i along c. Depending on the polarisation, it reflects 55% across c and 39% along c, a contrast of 16 points.", "Between 0.5 and 5 eV, a small sphere of it in water absorbs with its most prominent peak at 1.90 eV, where its cross-section for each volume is 22 μm² per μm³ and ε is −3.1 + 6.4i for the polarisation that absorbs most. By 5 eV that cross-section has risen further, to 74. The sphere's plasmon needs ε₁ near −3.5 and a small ε₂.", "From 5.24 eV to 5.84 eV, ε₁ is negative for one polarisation and positive for another, and that is the widest of several such stretches. But to count as hyperbolic it has to be larger in size than ε₂ in both, and no such range is 0.05 eV wide. Within that stretch it comes nearest at 5.44 eV, where ε is 0.33 + 5.8i across c and −0.60 + 6.2i along c.", "The remaining notes are on the crystal's structure and ground state.", "Another structure of this formula, one from Alexandria in space group P-3m1, lies 9 meV per atom below the crystal."]}, "run_times": {"this_property": ["r²SCAN single point with independent-particle optics (6 atoms, 726 k-points, 363-point k-mesh for the optics, 70 bands, k·p interpolation between the k-points): 36 s on 4 vCPUs (AMD EPYC)."]}}